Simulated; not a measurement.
{"formula": "TlCdSnCl5", "space_group": "C2/c", "property": "electric field gradients and quadrupole couplings", "method": {"name": "r²SCAN+rVV10", "program": "dft", "known_error": "In our tests on 74 crystals, 83 quadrupole couplings of various elements lay typically 10% from the measured ones, and within 25% four times in five, though small ones can be far off."}, "notes": ["The gradients are for atoms at rest. Vzz is the tensor's principal value of largest size. A coupling is the size of eQVzz/h, for the isotope's tabulated quadrupole moment Q (Stone, IAEA, INDC(NDS)-0833, 2021). A site's number counts its element's sites in the structure's order.", "Spin–orbit coupling is left out, which can move the gradients at and beside Tl and Sn. In our tests it moved some heavy elements' by next to nothing, and Bi's in Bi₂Se₃ by over half.", "We haven't compared a gradient at Tl with measurement, so the known error doesn't cover it.", "The remaining notes are on the crystal's structure and ground state.", "Without spin–orbit coupling, the gap in r²SCAN+rVV10 of a halide of Tl or Pb is typically about 10% too narrow.", "With spin–orbit coupling a gap in r²SCAN+rVV10 is usually too narrow, so it needn't be nearer the real one than the gap without."], "structure": {"cell": {"a": 8.916, "b": 12.307, "c": 9.693, "beta": 111.96}, "sites": [["Tl", "4e", 0, 0.3507, 0.25], ["Cd", "4e", 0, 0.6779, 0.25], ["Sn", "4a", 0, 0, 0], ["Cl", "4e", 0, 0.1032, 0.25], ["Cl", "8f", 0.1308, 0.2085, 0.617], ["Cl", "8f", 0.1784, 0.4324, 0.9633]], "relaxed_in": "r²SCAN+rVV10", "starting_structure": "a calculated one from the Alexandria database"}, "values": {"sites": {"Tl": {"Vzz_1e21_V_per_m2": 12.3, "asymmetry": 0.08}, "Cd": {"Vzz_1e21_V_per_m2": -4.49, "asymmetry": 0.61}, "Sn": {"Vzz_1e21_V_per_m2": -7.45, "asymmetry": 0.08}, "Cl1": {"Vzz_1e21_V_per_m2": -6.91, "asymmetry": 0.64, "Vzz_axis": "at 85° to its shortest bond (to Sn)", "isotope": "35Cl", "quadrupole_coupling_size_MHz": 13.7, "highest_NQR_line_MHz": 7.28}, "Cl2": {"Vzz_1e21_V_per_m2": 9.16, "asymmetry": 0.48, "Vzz_axis": "at 14° to its shortest bond (to Cd)", "isotope": "35Cl", "quadrupole_coupling_size_MHz": 18.1, "highest_NQR_line_MHz": 9.4}, "Cl3": {"Vzz_1e21_V_per_m2": 9.4, "asymmetry": 0.44, "Vzz_axis": "at 12° to its shortest bond (to Cd)", "isotope": "35Cl", "quadrupole_coupling_size_MHz": 18.6, "highest_NQR_line_MHz": 9.58}}}, "ground_state": {"method": "r²SCAN+rVV10", "program": "dft", "energy_above_hull_meV_per_atom": 99, "magnetic_order": "none"}, "notes_on_the_results": {"notes": ["By Löwdin's projections, Cl1's p orbital along the axis of Vzz holds 1.93 electrons, and the two across it 1.76 each on average; Cl2's p orbital along the axis of Vzz holds 1.78 electrons, and the two across it 1.88 each on average; Cl3's p orbital along the axis of Vzz holds 1.78 electrons, and the two across it 1.89 each on average. These counts move charge from anions to cations, so they compare only between sites with like neighbours, and to about 0.03 electron. In our tests an imbalance of under 0.2 electron followed the gradient poorly."]}, "run_times": {"this_property": ["r²SCAN+rVV10 single point with electric field gradients (16 atoms, 84 k-points): 17 s on 16 vCPUs (Intel Xeon).", "r²SCAN+rVV10 single point (16 atoms, 84 k-points): 31 s on 16 vCPUs (Intel Xeon).", "Together these used 13 vCPU-minutes."]}}